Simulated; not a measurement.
{"molecule": "InH3(NH3)", "what": "The cross section and rate for the ionisation of amminetrihydridoindium by electrons, with its polarisability, in the gas", "formula": "H6InN", "ligands": {"NH3": "ammine"}, "about": "Each species is calculated as one molecule in vacuum, in its lowest form found. Molecules are chosen to fill series, and some have never been made.", "series": ["The ions of MH3(NH3), in the gas", "The ions of In(NH3)X3, in the gas", "The ions of InH3L (L neutral), in the gas", "The ions of InHₙ(NH3), in the gas"], "method": {"structure": "The lowest form found of the neutral, a singlet, from starts that the learned potential OrbMol-v2 proposed. It was relaxed in ωB97X-D3(BJ), in PySCF.", "cross_section": "The binary-encounter-Bethe (BEB) model of Kim and Rudd (Phys. Rev. A 50, 3954), a formula with no fitted constant, on the binding and kinetic energies of Hartree–Fock orbitals from PySCF 2.15.1. Those are in def2-TZVP. The level with the largest share (100%) of the orbital that ωB97X-D3(BJ)'s ion lacks is moved to ωB97M-V's vertical ionisation energy, as is any that lies above that, and the others keep Hartree–Fock's energies, which are often too deep. The rates depend strongly on those levels, so they're rougher than the peak. It's the total over all the ions that a collision gives, but leaves out excitation followed by autoionisation. Orbitals of like energies are listed together. Atoms beyond Ne have that basis uncontracted, and SBKJC core potentials, after Huo and Kim (Chem. Phys. Lett. 319, 576). Ionisation from those cores is left out.", "on_G₀W₀'s_levels": "The same sum, on ωB97X-D3(BJ)'s orbitals in that basis, with their binding energies from PySCF's G₀W₀ (density-fitted, by analytic continuation), and with no level moved. Each estimates a band of the photoelectron spectrum, without spin–orbit coupling, though beyond about 20 eV a real band often breaks up into satellites. Levels that DFT puts deeper than 40 eV only keep DFT's energies, and are marked so. A level's make-up is Löwdin's, in the free atoms' orbitals.", "dipole_and_polarisability": "ωB97M-V without its VV10 term, in PySCF, with all electrons in x2c-TZVPPall and diffuse functions. The polarisability is the electronic part alone, from the dipole in small static fields."}, "checks_against_measurements": ["On 13 measured peak cross sections of main-group molecules (etchants, CO2 and halides of Si, Ga, Ge and Sn), BEB on Hartree–Fock's levels is off by a mean of 1.54 Å² (20.6%), and it misses the limits that were set beforehand (20% in values, 50% in their differences, and 85% of those with the right sign). Its mean signed error is -9.8%, and its largest is 3.71 Å². Its differences between related molecules are 38% off, and 10 of the 11 that are clearly not zero have the right sign. On those 13, BEB on G₀W₀'s levels is off by 22.7%, and misses the limits too. On 7 more (alcohols, oxides of nitrogen and C2H2), which are too few to judge, the two are off by 12.5% and 20.6%, or 16.1% and 19.5% with a rough value for SiMe4.", "The rates, and the cross sections away from the peak, aren't checked.", "On 240 measured photoelectron bands up to 20 eV, of 50 small closed-shell molecules with no metal (matched in order), G₀W₀ is off by a mean of 0.24 eV (1.6%) and at most 1.0 eV, which passes the limit of 3% that was set beforehand. On 58 measured first bands of closed shells, many with heavy atoms, G₀W₀ is off by a mean of 0.15 eV (1.3%) and at most 0.5 eV, which passes the limit of 3% that was set beforehand. Radicals' aren't checked.", "On 16 measured polarisabilities (of hydrides, halides, three metallocenes and OsO4), ωB97M-V is off by a mean of 0.31 Å³ (3.6%), which passes the limit of 6% that was set beforehand, as do its trends. It had no case like this one, so this counts as unchecked."], "vertical_ionisation_energy_eV": {"ωB97M-V": 9.69, "PBE0-D3(BJ)": 9.44, "r²SCAN-D4": 9.34, "B2GP-PLYP-D3(BJ)": 9.54, "CCSD(T)": 9.66}, "Hartree–Fock_orbitals_[binding_eV,kinetic_eV,electrons]": [[10.2, 17.9, 4, "moved to the ionisation energy"], [12.7, 31.8, 2], [15.8, 27.2, 2], [19.2, 36.4, 4], [26.8, 121.2, 10], [33.2, 49.3, 2], [96.2, 89.6, 6], [143.5, 59.7, 2], [425.0, 601.8, 2]], "BEB_cross_section_Å²": {"10 eV": 0.116, "12 eV": 0.909, "15 eV": 2.13, "20 eV": 3.89, "30 eV": 6.3, "50 eV": 8.27, "70 eV": 8.63, "100 eV": 8.34, "200 eV": 6.7, "500 eV": 4.06, "1000 eV": 2.51}, "its_peak": {"eV": 71, "Å²": 8.63}, "BEB_rate_coefficient_for_Maxwellian_electrons_m³_per_s": {"kT = 2 eV": {"value": 4e-16, "with_the_methods'_highest_and_lowest_ionisation_energies": [4e-16, 5e-16]}, "kT = 3 eV": {"value": 2.8e-15, "with_the_methods'_highest_and_lowest_ionisation_energies": [2.8e-15, 3.3e-15]}, "kT = 5 eV": {"value": 1.5e-14, "with_the_methods'_highest_and_lowest_ionisation_energies": [1.5e-14, 1.7e-14]}, "kT = 10 eV": {"value": 6.8e-14, "with_the_methods'_highest_and_lowest_ionisation_energies": [6.8e-14, 7.3e-14]}}, "on_G₀W₀'s_levels": {"G₀W₀_levels_[binding_eV,kinetic_eV,electrons,make-up]": [[9.8, 18.7, 4, "66% H 1s, 29% In 5p"], [11.9, 37.2, 2, "49% N 2p, 25% H 1s"], [14.7, 23.9, 2, "36% N 2p, 36% In 5s"], [18.3, 37.3, 4, "66% N 2p, 31% H 1s"], [23.4, 119.5, 10, "98% In 4d"], [29.4, 50.1, 2, "60% N 2s, 34% H 1s"], [84.0, 89.9, 6, "100% In 4p", "DFT's"], [127.2, 60.5, 2, "99% In 4s", "DFT's"], [393.6, 601.4, 2, "100% N 1s", "DFT's"]], "BEB_cross_section_Å²": {"10 eV": 0.0733, "12 eV": 0.834, "15 eV": 2.1, "20 eV": 3.99, "30 eV": 6.64, "50 eV": 8.79, "70 eV": 9.19, "100 eV": 8.91, "200 eV": 7.19, "500 eV": 4.36, "1000 eV": 2.7}, "its_peak": {"eV": 72, "Å²": 9.19}, "BEB_rate_coefficient_for_Maxwellian_electrons_m³_per_s": {"kT = 2 eV": 3.8e-16, "kT = 3 eV": 2.7e-15, "kT = 5 eV": 1.5e-14, "kT = 10 eV": 7.1e-14}, "agreement": "Its first level, at 9.80 eV, is within 1% of ωB97M-V's vertical ionisation energy without its spin–orbit shift. Its peak is 7% above that on Hartree–Fock's levels, and its rate at kT = 3 eV is 2% below theirs."}, "in_ωB97M-V": {"dipole_moment_D": 4.69, "mean_polarisability_Å³": 8.3}, "atoms_in_ωB97X-D3(BJ)_Å": "In 0.000 0.000 0.000; H 0.704 -0.212 -1.569; H -1.589 0.683 0.116; H 0.592 -0.961 1.315; N 1.190 1.990 0.563; H 0.919 2.322 1.481; H 0.998 2.724 -0.109; H 2.190 1.820 0.569", "run_times": ["ωB97X-D3(BJ) relaxations of a neutral species, with its vibrations, and its single points in four functionals and with spin–orbit coupling, and its ions at that structure, its Hartree–Fock orbitals and its dipole in small fields, in PySCF (8 atoms): 223 s on 4 vCPUs (AMD EPYC).", "ωB97X-D3(BJ) single points of a neutral and its cation, with the neutral's Hartree–Fock orbitals and G0W0 levels, in PySCF (8 atoms): 27 s on 4 vCPUs (AMD EPYC)."]}